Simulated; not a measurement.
{"formula": "SrCaZnP2", "space_group": "Cmc2_1", "property": "point defect", "of": {"defect": "La on Ca's site"}, "method": {"name": "HSE06 supercell at one k-point, with the atoms held where r²SCAN left them after a search in PBEsol, and corrected for its size", "program": "VASP 6.6.1, with our DFT code for the band gap and the permittivities, and pydefect 0.10.1 for the correction"}, "notes": ["Charges from +1 to −1 were calculated, in a supercell of 50 atoms whose images lie 11.0 Å apart. There, at one mean-value k-point, away from Γ, VASP relaxed ten defect structures with PBEsol, and then, with r²SCAN, the best at each charge that the defect held. A relaxation stops, often at its first step in the second functional, once it is predicted to gain under 4 meV more in the first or 8 meV in the second, and that gain is counted. One that runs out of steps may have up to 50 meV left. The size correction (after Kumagai and Oba) uses a static permittivity of 15.1 to 17.3 by axis.", "Only the nearest neighbours are listed, so longer bonds may be left out.", "A shallow level's depth isn't the hybrid's own, since the model takes its mass and permittivity from the study in r²SCAN."], "caution": "Some of these results are doubtful; see the notes after them.", "structure": {"cell": {"a": 4.075, "b": 16.369, "c": 7.348}, "sites": [["Sr", "4a", 0, 0.0315, 0], ["Ca", "4a", 0, 0.2065, 0.33], ["Zn", "4a", 0, 0.3789, 0.1061], ["P", "4a", 0, 0.171, 0.7285], ["P", "4a", 0, 0.4235, 0.7988]], "relaxed_in": "r²SCAN", "starting_structure": "a calculated one, made by putting other elements into a structure from the Materials Project or the Crystallography Open Database and relaxing it with the learned potential PET-OMat"}, "values": {"host_band_gap_eV": 1.0, "stable_charges": [1, 0], "transition_levels": [{"charges": "+1/0", "above_valence_band_eV": 0.97, "below_conduction_band_eV": 0.03, "kind": "shallow donor"}]}, "ground_state": {"method": "r²SCAN", "program": "our DFT code", "energy_above_hull_meV_per_atom": 62, "magnetic_order": "none"}, "notes_on_the_results": {"notes": ["VASP then ran HSE06 on two of the defect's structures and on the perfect cell, with the atoms held. Those are the states that were stable in r²SCAN or might become so, with any other spin that lay lowest in PBEsol but that neither of the two could hold, and the hybrid hasn't tested any other charge. The valence-band top is the perfect cell's highest level, moved by r²SCAN's step from its k-point to the true top, and the gap of 1.0 eV is HSE06's by our DFT code.", "As the Fermi level rises through the gap, the defect's charge goes from +1 to 0. (+1/0) is shallow: no deeper state of its electron was found, and a hydrogen-like model with a calculated band mass of 0.54 free-electron masses binds it by roughly 0.029 eV. No negative state was found to be stable in the gap.", "Counting from the valence-band top, the study from r²SCAN's energies, in the same gap, has (+1/0) shallow, about 0.029 eV from the conduction-band bottom by a hydrogen-like model.", "At a charge of +1, it has 5 P at 2.93 to 2.97 Å and 3 Zn at 3.29 to 3.33 Å, where Ca had 5 P at 2.95 to 2.98 Å and 3 Zn at 3.20 to 3.27 Å.", "In HSE06 some of the charge is in a band at a charge of 0, so that state is left out.", "Where La has a partly filled d or f shell, its levels are less sure, since its structures and spins come from semilocal functionals, and a hybrid too can misplace such a shell. At a charge of −1 the extra electrons spread widely from each of the search's usual starting structures that settled in PBEsol, whose conduction band lies too low. So four distorted starting structures were relaxed again at a k-point where that band lies 0.29 eV higher. None gave a settled structure with those electrons localised in the gap. A DX centre isn't ruled out.", "These further numbers aren't settled. A state at a charge of 0 isn't counted, since some of the charge is in a band. If it is counted, then by HSE06's own states, at +1 and 0, (+1/0) lies 0.15 eV inside the conduction band. The energy of so spread an electron depends on the cell. At its one k-point, the perfect crystal's lowest empty level lies 0.43 eV above the conduction-band bottom, and the electron gains up to 0.11 eV by exchange with itself.", "The remaining notes are on the crystal's structure and ground state.", "The crystal lies 62 meV per atom above another structure of this formula, one from OQMD in space group Cmc2_1 too but with its atoms arranged differently.", "At its size, the gap in r²SCAN is typically 20 to 40% too narrow, by our tests, and can be under half the real one."], "on_the_method": {"known_error": "Twenty donors' levels were 0.13 eV from measured ones on average, but the eight deeper than 0.1 eV were 0.3 off and the worst 1.2."}}, "run_times": {"this_property": ["Our DFT code, r²SCAN single point (10 atoms, 48 k-points): 10 s on 4 vCPUs (AMD EPYC).", "Our DFT code, HSE06 single point with band energies (10 atoms, 80 k-points, bands at 2 k-points): 1.7 min on 16 vCPUs (AMD EPYC).", "Our DFT code, r²SCAN single point with band energies (10 atoms, 80 k-points, bands at 4 k-points): 14 s on 4 vCPUs (AMD EPYC).", "Our DFT code, r²SCAN DFPT Γ-point phonons, permittivity and Born charges with their ground state (10 atoms, 120 k-points, 630-point k-mesh for the density and further k-points of its own for the field's response): 1.8 min on 16 vCPUs (AMD EPYC).", "pydefect, finite-size charge corrections, 10 runs: 2 to 3 s each on 4 vCPUs, summing to 25 s.", "Its runs, timed or not, include those on the perfect crystal, and the semilocal search for the defect's structures."]}}